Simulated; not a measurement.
{"formula": "Cs2AlP3O10", "space_group": "P2_1/c", "property": "effective masses", "method": {"name": "r²SCAN without spin–orbit coupling or phonons, as the bare bands' conductivity masses, averaged over each edge's carriers at 300 K", "program": "The DFT code and BoltzTraP2 26.3.1", "known_error": "We have no test on bands as narrow as its holes', whose masses depend strongly on the functional, and whose real carriers often hop as small polarons, while in our tests the electrons' masses of 12 semiconductors were 8% off HSE06's."}, "notes": ["A carrier's mass is the harmonic mean over directions.", "The distance to the next band is the least at one k-point, among the states within 0.1 eV of the edge.", "A density-of-states mass gives the effective density of states at 300 K, and can lie under the conductivity mass where a band isn't parabolic.", "Coordinates of k are in the reciprocal axes of the conventional cell.", "The remaining notes are on the crystal's structure and ground state.", "The gap in r²SCAN is typically 20 to 30% too narrow, by our tests."], "structure": {"cell": {"a": 12.343, "b": 9.024, "c": 9.446, "beta": 94.89}, "sites": [["Cs", "4e", 0.0409, 0.1078, 0.24], ["Cs", "4e", 0.3549, 0.1218, 0.9968], ["Al", "4e", 0.3527, 0.6493, 0.8545], ["P", "4e", 0.1957, 0.7108, 0.5662], ["P", "4e", 0.2406, 0.0304, 0.5757], ["P", "4e", 0.4515, 0.5827, 0.1778], ["O", "4e", 0.0829, 0.6513, 0.5497], ["O", "4e", 0.1749, 0.161, 0.6079], ["O", "4e", 0.1823, 0.6163, 0.1205], ["O", "4e", 0.2522, 0.7205, 0.4294], ["O", "4e", 0.2687, 0.6353, 0.6824], ["O", "4e", 0.2723, 0.0146, 0.4255], ["O", "4e", 0.3515, 0.0362, 0.6782], ["O", "4e", 0.4361, 0.6899, 0.2978], ["O", "4e", 0.4437, 0.6531, 0.0323], ["O", "4e", 0.4483, 0.5089, 0.7828]], "relaxed_in": "r²SCAN", "starting_structure": "a measured one from the Crystallography Open Database"}, "values": {"electron_mass_mₑ": 0.52, "electron_masses_by_direction_mₑ": {"along b": 0.49, "at 8° from the normal to the bc plane": 0.51, "at 8° from c": 0.56}, "electron_density_of_states_mass_mₑ": 0.51, "effective_density_of_conduction_states_at_300_K_per_cm3": 9.2e+18, "conduction_bottom_at": "Γ", "distance_to_the_next_conduction_band_eV": 1.04, "hole_mass_mₑ": 7.8, "hole_masses_by_direction_mₑ": {"at 2° from c": 3.9, "at 2° from the normal to the bc plane": 14, "along b": 19}, "hole_density_of_states_mass_mₑ": 6.2, "effective_density_of_valence_states_at_300_K_per_cm3": 3.9e+20, "valence_top_at": "zone-boundary point k = (0.5, 0, 0)", "distance_to_the_next_valence_band_eV": 0.0}, "ground_state": {"method": "r²SCAN", "program": "dft", "energy_above_hull_meV_per_atom": 0, "magnetic_order": "none"}, "run_times": {"this_property": ["r²SCAN single point with band energies, 5 runs (64 atoms, 12 k-points): from 26 s (bands at 22 k-points) to 4.7 min (bands at 320 k-points) on 16 vCPUs (AMD EPYC), summing to 14 min.", "BoltzTraP2, band interpolation and Boltzmann transport (64 atoms, 5 bands, 274 irreducible k-points): 3 s on 4 vCPUs (AMD EPYC).", "Together these used 3.7 vCPU-hours."]}}